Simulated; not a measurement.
{"title": "PH₃(g) → PH₂* + H*, at two bonded surface atoms (bare Al and bare N) on AlN(10-10)", "sort": "dissociative adsorption", "process": "epitaxy on AlN from the vapour, or its doping, pretreatment or contamination", "equation": "PH₃(g) → PH₂* + H*", "surface": "AlN(10-10): the unreconstructed m-plane. It is clean. The site is two bonded surface atoms (Al and N), which are bare. In the equation, * marks a group on the surface.", "molecules": ["phosphine"], "series": [{"series": "dissociative adsorption, as the reaction changes (crystal: AlN; face: (10-10); cover of the other sites: none; at two bonded surface atoms (bare Al and bare N))", "what_changes": "the reaction", "here": "PH₃(g) → PH₂* + H*"}, {"series": "dissociative adsorption, as the crystal changes (reaction: PH₃(g) → PH₂* + H*; face: (10-10); cover of the other sites: none; site: two bonded surface atoms)", "what_changes": "the crystal", "here": "AlN, at two bonded surface atoms (bare Al and bare N)"}, {"series": "dissociative adsorption, as the face changes (reaction: PH₃(g) → PH₂* + H*; crystal: AlN; cover of the other sites: none)", "what_changes": "the face", "here": "(10-10), at two bonded surface atoms (bare Al and bare N)"}, {"series": "dissociative adsorption, as the site changes (reaction: PH₃(g) → PH₂* + H*; crystal: AlN; face: (10-10); cover of the other sites: none)", "what_changes": "the site", "here": "at two bonded surface atoms (bare Al and bare N)"}], "method": {"slab": "The slab has 6 atomic layers, and was built at the bulk's r²SCAN+rVV10 lattice constants. Its lowest two layers are held, as is the underside's ending of H. The top's reconstruction and cover were chosen, and weren't tested against others. For this record DFT relaxed all but the 48 held atoms of the slab's 112 (Al₄₈N₄₈H₁₆), in a periodic cell of 12.42 by 9.95 Å at 90° (1.23 nm²) that is 22.5 Å high. Any DFT that went into making the slab beforehand, as for its lattice constants, was done in our DFT code, another plane-wave PAW code.", "dft": "Plane-wave PAW DFT in VASP 6.6.1, with a cutoff of 500 eV, a 2×2 mesh of k-points shifted from Γ by 0.5 and 0.5 of a step, Gaussian smearing of 0.02 eV and a dipole correction. Each gas is one molecule in a box, at the same cutoff. The PAW datasets are VASP's Al, H_GW, N_GW_new and P_h, whose projectors are applied in real space on slabs. Structures were converged on r²SCAN+rVV10's own forces, to 0.03 eV/Å unless a doubt says otherwise, by our optimiser, in which a learned potential only chooses the next point. Each energy is then a single point from a fresh start, with its total moment held at a whole number. Where a closed shell on a slab had orbitals that polarise easily, or a narrow gap, a start with opposed moments was tried too, and a triplet if that won, if the gap was narrow or, in r²SCAN+rVV10, if one atom had filled and empty levels close together. A molecule with a small gap was tried at other total moments. Other methods began from r²SCAN+rVV10's moments, and on a slab kept an open shell's total. The lowest state is given, and that search can miss a lower one. The values in HSE06-D3(BJ), rev-vdW-DF2 and RPBE are such single points on r²SCAN+rVV10's structures, and not those methods' own minima or saddles. RPBE has no dispersion term, so can put a state that dispersion binds, as it does a large adsorbed molecule, far too high. Short launches in RPBE start each run, seed its spins, and print the charges of r²SCAN+rVV10's orbitals, which they then hold still. Their energies and forces, of which VASP can warn, aren't used.", "search": "Paths were searched with the potential PET-MAD (PET-MAD-S 1.6, learned from r²SCAN without spin), with D3(BJ) added. From 2 choices of reacting atoms it relaxed 103 poses with the bonds half made, tried to climb from 14 of them to saddles, and drove the bonds from 10 other starts, and found 16 paths, repeats included. The choices were of these sorts: PH₂ goes to the Al atom and H to the N atom; PH₂ goes to the N atom and H to the Al atom. 3 of the lowest paths were then tried in DFT. The record gives one that runs downhill from the gas if there is one, and otherwise the lowest, preferring those without side reactions. Each saddle has a negative curvature in DFT, and was followed down on both sides. A lower path, or another reaction altogether, may exist. Any barrier between the gas and the path's start wasn't searched for in DFT.", "zero_point_terms": "They are harmonic, from the vibrations of 10 atoms at and around the reacting bonds, with all the others held. Each is for r²SCAN+rVV10's own states, and needn't suit a method whose value is between others. DFT's are from central differences of 0.03 Å, which soften the turning of an X–H, so that a free H₂'s or HF's reads up to about 200i cm⁻¹. "}, "known_errors": ["This sort of step missed our check against measurements. Against 3 measured activation energies of hydrides' and HCl's sticking on Si(001) and Ge(001), with zero-point terms added and the lowest of our mechanisms for each, r²SCAN+rVV10 was off by 0.33 eV on average (98% of their mean size), and too low in each. On the same structures the error was 0.26 eV (77%) in HSE06-D3(BJ), 0.21 eV (62%) in rev-vdW-DF2, 0.19 eV (57%) in RPBE. An apparent activation energy of sticking is only a rough measure of the saddle's energy from the gas. These checks, and any counts of repeated searches, are from calculations in our DFT code, another code. On our DFT code's structures for 81 cases, VASP's barriers and energies differed from that code's by a mean 0.016 eV in r²SCAN+rVV10 (1.4% of their mean size), by 0.009 eV or less in HSE06-D3(BJ) and RPBE (under 1%), and by 0.031 eV in rev-vdW-DF2 (3%). In the 38 quickest of 64 cases that were repeated whole, r²SCAN+rVV10's values differed by a median 0.013 eV (1%). But three of those searches ended with another path or site, and had values up to fourfold, or 1.5 eV, apart.", "In 94 random steps of this kind, a second search with two to four times the tries found a path more than 0.1 eV lower, or one with no barrier, in 6, where barriers averaged 1.0 eV. Six slower ones hadn't ended, and neither search can find a mechanism that wasn't among its routes.", "In our DFT code, a finer k-mesh moved barriers and reaction energies by under 0.01 eV on average (under 1%), and by 0.17 eV at most.", "Energies are electronic ones, extrapolated to no smearing, with no zero-point, thermal or entropy terms and no spin–orbit coupling. They hold for this slab and coverage, and the slab's size wasn't varied for this case."], "reacting_bonds": {"site_and_mechanism": "PH₂ goes to the Al atom and H to the N atom", "bonds_to_form": ["P113–Al2", "H114–N6"], "bonds_to_break": ["P113–H114"]}, "outcome": "One saddle was found on the path.", "values": [{"quantity": "barrier", "definition": "The energy of the saddle less that of the adsorbed complex. The path itself starts 0.13 eV above the latter, and no barrier between those two was calculated.", "eV": {"r²SCAN+rVV10": 0.85, "HSE06-D3(BJ)": 0.87, "rev-vdW-DF2": 0.83, "RPBE": 0.83}, "agreement": "The slab's 3 methods with dispersion span 0.04 eV, or 5% of r²SCAN+rVV10's value.", "zero_point_term_to_add_eV": {"r²SCAN+rVV10": -0.12}}, {"quantity": "saddle's energy from the gas", "definition": "The energy of the saddle less that of the reactants apart. It's negative where the saddle lies below the gas's level.", "eV": {"r²SCAN+rVV10": -0.31, "HSE06-D3(BJ)": -0.41, "rev-vdW-DF2": -0.25, "RPBE": 0.25}, "agreement": "The slab's 3 methods with dispersion agree on the sign, and span 0.16 eV, or 52% of r²SCAN+rVV10's value. RPBE, without dispersion, has the opposite sign to r²SCAN+rVV10.", "zero_point_term_to_add_eV": {"r²SCAN+rVV10": -0.02}}, {"quantity": "reverse barrier", "definition": "The energy of the saddle less that of the path's end.", "eV": {"r²SCAN+rVV10": 2.17, "HSE06-D3(BJ)": 2.26, "rev-vdW-DF2": 2.07, "RPBE": 2.08}, "agreement": "The slab's 3 methods with dispersion span 0.19 eV, or 9% of r²SCAN+rVV10's value.", "zero_point_term_to_add_eV": {"r²SCAN+rVV10": -0.17}}, {"quantity": "adsorption energy", "definition": "The energy of the adsorbed complex less that of the reactants apart. It's negative where the gas binds, before it reacts. Only places near the reacting sites were searched.", "eV": {"r²SCAN+rVV10": -1.16, "HSE06-D3(BJ)": -1.28, "rev-vdW-DF2": -1.08, "RPBE": -0.58}, "agreement": "The slab's 3 methods with dispersion agree on the sign, and span 0.20 eV, or 17% of r²SCAN+rVV10's value. RPBE, without dispersion, has the same sign as r²SCAN+rVV10.", "zero_point_term_to_add_eV": {"r²SCAN+rVV10": 0.09}}, {"quantity": "reaction energy", "definition": "The energy of the path's end less that of the reactants apart. It's negative where the step releases energy. The product is the minimum in which this path ends, and may not be the lowest.", "eV": {"r²SCAN+rVV10": -2.48, "HSE06-D3(BJ)": -2.67, "rev-vdW-DF2": -2.32, "RPBE": -1.83}, "agreement": "The slab's 3 methods with dispersion agree on the sign, and span 0.35 eV, or 14% of r²SCAN+rVV10's value. RPBE, without dispersion, has the same sign as r²SCAN+rVV10.", "zero_point_term_to_add_eV": {"r²SCAN+rVV10": 0.15}}], "rate_constants": {"about": "log₁₀ of rates in s⁻¹ over one saddle at one site, by harmonic transition-state theory. Each takes its method's energies, and r²SCAN+rVV10's quantum vibrations of the atoms that the zero-point terms cover, with those under 50 cm⁻¹ raised to that. The spread is that of the methods with dispersion. It isn't the whole error, since tunnelling, other paths, anharmonic motion and the other atoms' entropy are left out. None is given where a barrier is too low for the theory, or from a molecule that the method binds by under 3kT. They haven't been checked against measurements, and aren't rates of growth or etching.", "tables": [{"of": "From the gas over the saddle. It's for a free site and an ideal gas at 1 Torr, and holds while adsorbed molecules mostly desorb again. None is given where they would mostly fill the site.", "rates": [{"celsius": 1100, "log10_per_second": {"r²SCAN+rVV10": 3.8, "HSE06-D3(BJ)": 4.2, "rev-vdW-DF2": 3.6, "RPBE": 1.8}, "spread_in_decades": 0.6}, {"celsius": 1350, "log10_per_second": {"r²SCAN+rVV10": 3.8, "HSE06-D3(BJ)": 4.1, "rev-vdW-DF2": 3.6, "RPBE": 2.0}, "spread_in_decades": 0.5}, {"celsius": 1600, "log10_per_second": {"r²SCAN+rVV10": 3.7, "HSE06-D3(BJ)": 4.0, "rev-vdW-DF2": 3.6, "RPBE": 2.2}, "spread_in_decades": 0.4}]}, {"of": "From the adsorbed complex over the saddle. The molecule can desorb instead, so this doesn't rank gases by how readily they react.", "rates": [{"celsius": 1100, "log10_per_second": {"r²SCAN+rVV10": 10.2, "HSE06-D3(BJ)": 10.1, "rev-vdW-DF2": 10.3, "RPBE": 10.3}, "spread_in_decades": 0.2}, {"celsius": 1350, "log10_per_second": {"r²SCAN+rVV10": 10.7, "HSE06-D3(BJ)": 10.6, "rev-vdW-DF2": 10.7, "RPBE": 10.7}, "spread_in_decades": 0.1}, {"celsius": 1600, "log10_per_second": {"r²SCAN+rVV10": 11.0, "HSE06-D3(BJ)": 11.0, "rev-vdW-DF2": 11.1, "RPBE": 11.1}, "spread_in_decades": 0.1}]}, {"of": "Backwards from the path's end over the saddle.", "rates": [{"celsius": 1100, "log10_per_second": {"r²SCAN+rVV10": 6.1, "HSE06-D3(BJ)": 5.8, "rev-vdW-DF2": 6.5, "RPBE": 6.5}, "spread_in_decades": 0.7}, {"celsius": 1350, "log10_per_second": {"r²SCAN+rVV10": 7.3, "HSE06-D3(BJ)": 7.0, "rev-vdW-DF2": 7.6, "RPBE": 7.6}, "spread_in_decades": 0.6}, {"celsius": 1600, "log10_per_second": {"r²SCAN+rVV10": 8.2, "HSE06-D3(BJ)": 7.9, "rev-vdW-DF2": 8.4, "RPBE": 8.4}, "spread_in_decades": 0.5}]}]}, "notes": ["HSE06-D3(BJ)'s exact exchange is on VASP's coarser grid (PRECFOCK = Fast). "], "states": {"about": "All of these are r²SCAN+rVV10's, unless a key names another method. An atom's number is its place in the cell, and a bonded neighbour is any atom within about 1.3 times the sum of the covalent radii, which at a saddle can be a mere contact. Energies count from the surface before the step, with any arriving gas far away. An imaginary wavenumber is from DFT's curvature along a direction that the optimiser's model gave, so its size is roughly a lower limit. Stiff vibrations are the harmonic ones above 1300 cm⁻¹, of the atoms around the reacting bonds alone. A slab's gap and edges are those of the whole thin slab at its k-points, surface states and underside included, so they aren't the material's own. Those points omit Γ, so they can overstate even the slab's gap, and serve only to compare states. Where a molecule has no bound empty level, its LUMO is a state of its box. The dipole is the whole cell's, and is positive where its positive end is on top. Bader's charges are from VASP's smooth valence density, in basins that critic2 found, and in tests lay up to 0.23 e from those of our DFT code (about 6% of Si's, and 10% of H's). ", "in_order": [{"state": "the surface before the step", "is": "a minimum", "bonded_neighbours_Å": {"Al2": "N6 1.76, N22 1.84, N23 1.84", "N6": "Al2 1.76, Al27 1.83, Al26 1.83"}, "bader_charges_e": {"Al2": 2.33, "N6": -2.32}, "gap_eV": {"r²SCAN+rVV10": 3.42, "HSE06-D3(BJ)": 4.16}, "band_edges_from_the_vacuum_eV": {"r²SCAN+rVV10": {"highest_filled": -5.83, "lowest_empty": -2.42}, "HSE06-D3(BJ)": {"highest_filled": -6.33, "lowest_empty": -2.16}}, "dipole_e_Å": 0.96}, {"state": "the arriving gas", "is": "a molecule of PH₃", "lengths_Å": {"P113–H114": 1.42}, "stiff_vibrations_per_cm": [2391, 2400, 2401], "bonded_neighbours_Å": {"P113": "H114 1.42, H116 1.42, H115 1.42", "H114": "P113 1.42"}, "bader_charges_e": {"P113": 1.35, "H114": -0.45}, "homo_lumo_gap_eV": {"r²SCAN+rVV10": 6.75, "HSE06-D3(BJ)": 6.92}}, {"state": "the adsorbed complex", "is": "a minimum off the path, the lowest that was found with the gas whole, which may lie at another site", "energy_eV": -1.16, "lengths_Å": {"P113–H114": 1.42, "P113–Al2": 2.5, "P113–N14": 2.91}, "stiff_vibrations_per_cm": [2390, 2470, 2489], "bonded_neighbours_Å": {"Al2": "N6 1.79, N23 1.88, N22 1.88, P113 2.50", "N14": "Al10 1.77, Al19 1.84, Al18 1.84", "P113": "H116 1.40, H115 1.40, H114 1.42, Al2 2.50", "H114": "P113 1.42"}, "bader_charges_e": {"Al2": 2.37, "N14": -2.3, "P113": 1.28, "H114": -0.46, "sum over the atoms from the gas": -0.02}, "gap_eV": {"r²SCAN+rVV10": 3.12, "HSE06-D3(BJ)": 3.86}, "dipole_e_Å": 1.35}, {"state": "the path's start", "is": "a minimum", "energy_eV": -1.03, "lengths_Å": {"P113–Al2": 4.09, "H114–N6": 4.14, "P113–H114": 1.41}, "other_bonds_since_the_reactants": "Al1–P113 formed"}, {"state": "the saddle", "is": "a saddle", "energy_eV": -0.31, "lengths_Å": {"P113–Al2": 3.0, "H114–N6": 1.54, "P113–H114": 1.71}, "angles_deg": {"H114–P113–Al2": 41, "P113–H114–N6": 154}, "imaginary_wavenumber_per_cm": 1201, "stiff_vibrations_per_cm": [2391, 2469], "bonded_neighbours_Å": {"Al2": "N6 1.80, N22 1.81, N23 1.82", "N6": "Al2 1.80, Al27 1.87, Al26 1.87", "P113": "H116 1.41, H115 1.42, H114 1.71, Al1 2.44", "H114": "P113 1.71"}, "bader_charges_e": {"Al2": 2.37, "N6": -2.2, "P113": 0.52, "H114": 0.14, "sum over the atoms from the gas": -0.21}, "gap_eV": {"r²SCAN+rVV10": 3.12, "HSE06-D3(BJ)": 3.85}, "dipole_e_Å": 1.13, "other_bonds_since_the_reactants": "Al1–P113 formed"}, {"state": "the path's end", "is": "a minimum", "energy_eV": -2.48, "lengths_Å": {"P113–Al2": 2.44, "H114–N6": 1.02, "P113–H114": 3.12}, "stiff_vibrations_per_cm": [2428, 2476, 3427], "bonded_neighbours_Å": {"Al2": "N22 1.86, N23 1.88, N6 1.91, P113 2.44", "N6": "H114 1.02, Al27 1.89, Al2 1.91, Al26 1.91", "P113": "H115 1.41, H116 1.41, Al2 2.44, Al1 2.51", "H114": "N6 1.02"}, "bader_charges_e": {"Al2": 2.35, "N6": -2.03, "P113": 0.14, "H114": 0.41, "sum over the atoms from the gas": -0.33}, "gap_eV": {"r²SCAN+rVV10": 3.07, "HSE06-D3(BJ)": 3.78}, "dipole_e_Å": 1.13, "other_bonds_since_the_reactants": "Al1–P113 formed"}]}, "structures": {"about": "Positions in Å of the reacting groups and the atoms that hold them, with the vacuum along +z. The slab is periodic in its plane, so two bonded atoms may be printed a cell apart. The minima and saddles are r²SCAN+rVV10's.", "the path's start": "Al1 1.55 2.56 13.65; Al2 4.65 2.59 13.50; N6 4.65 4.34 13.73; N22 3.09 1.85 12.88; N23 6.21 1.85 12.87; Al26 3.10 4.92 12.95; Al27 6.20 4.92 12.96; P113 1.52 1.91 16.04; H114 2.59 2.46 16.78; H115 1.49 0.60 16.55; H116 0.46 2.49 16.75", "the saddle": "Al1 1.59 2.57 13.71; Al2 4.64 2.52 13.47; N6 4.62 4.30 13.77; N22 3.09 1.84 12.82; N23 6.22 1.85 12.87; Al26 3.08 4.93 12.91; Al27 6.20 4.92 12.98; P113 2.80 2.74 15.83; H114 3.96 3.68 15.02; H115 3.41 1.78 16.68; H116 2.35 3.67 16.79", "the path's end": "Al1 1.63 2.54 13.74; Al2 4.57 2.41 13.75; N6 4.65 4.32 13.72; N22 3.09 1.86 12.77; N23 6.17 1.88 12.92; Al26 3.05 4.92 12.88; Al27 6.25 4.92 12.91; P113 3.13 2.07 15.70; H114 4.62 4.63 14.70; H115 3.26 0.81 16.31; H116 3.21 2.92 16.82"}, "run_times": ["relaxations with the learned potential PET-MAD and D3(BJ) (112 atoms): 27 s on 8 vCPUs (Intel Xeon).", "search for the step's paths with the learned potential PET-MAD and D3(BJ) (116 atoms): 2,378 s on 16 vCPUs (AMD EPYC).", "r²SCAN+rVV10 relaxation in VASP, with the learned potential PET-MAD choosing the steps, 3 runs (112 to 116 atoms): 383 to 593 s each on 32 vCPUs (AMD EPYC, Intel Xeon).", "r²SCAN+rVV10 single point in VASP, after a rough start in RPBE, 6 runs (112 to 116 atoms): 291 to 394 s each on 32 vCPUs (AMD EPYC, Intel Xeon).", "r²SCAN+rVV10 relaxation of a molecule in VASP, with the learned potential PET-MAD choosing the steps (4 atoms): 144 s on 8 vCPUs (AMD EPYC).", "r²SCAN+rVV10 single point of a molecule in VASP, after a rough start in RPBE (4 atoms): 100 s on 8 vCPUs (AMD EPYC).", "r²SCAN+rVV10 search for saddles and their ends in VASP, with the learned potential PET-MAD choosing the steps (116 atoms): 5,180 s on 32 vCPUs (Intel Xeon).", "rev-vdW-DF2 single point of a molecule in VASP, after a rough start in RPBE (4 atoms): 47 s on 8 vCPUs (AMD EPYC).", "RPBE single point of a molecule in VASP, after a rough start in RPBE (4 atoms): 17 s on 8 vCPUs (AMD EPYC).", "HSE06-D3(BJ) single point of a molecule in VASP, after a rough start in RPBE (4 atoms): 37 s on 8 vCPUs (AMD EPYC).", "rev-vdW-DF2 single point in VASP, after a rough start in RPBE, 4 runs (112 to 116 atoms): 251 to 676 s each on 16 vCPUs (AMD EPYC, Intel Xeon).", "RPBE single point in VASP, after a rough start in RPBE, 4 runs (112 to 116 atoms): 278 to 585 s each on 16 vCPUs (AMD EPYC, Intel Xeon).", "HSE06-D3(BJ) single point in VASP, after a rough start in RPBE, 4 runs (112 to 116 atoms): 1,139 to 1,761 s each on 32 vCPUs (AMD EPYC).", "r²SCAN+rVV10 force constants by finite differences in VASP, 4 runs (112 to 116 atoms): 4,049 to 7,185 s each on 32 vCPUs (AMD EPYC, Intel Xeon).", "r²SCAN+rVV10 force constants by finite differences in VASP (4 atoms): 666 s on 8 vCPUs (AMD EPYC)."]}